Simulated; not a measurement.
{"formula": "Sc2TeO6", "space_group": "P4_2/mnm", "property": "electric field gradients and quadrupole couplings", "method": {"name": "r²SCAN", "program": "dft", "known_error": "In our tests on 74 crystals, 83 quadrupole couplings of various elements lay typically 10% from the measured ones, and within 25% four times in five, though small ones can be far off."}, "notes": ["The gradients are for atoms at rest. Vzz is the tensor's principal value of largest size. A coupling is the size of eQVzz/h, for the isotope's tabulated quadrupole moment Q (Stone, IAEA, INDC(NDS)-0833, 2021). A site's number counts its element's sites in the structure's order.", "Spin–orbit coupling is left out, which can move the gradients at and beside Te. In our tests it moved some heavy elements' by next to nothing, and Bi's in Bi₂Se₃ by over half.", "The remaining notes are on the crystal's structure and ground state.", "The gap in r²SCAN is typically 20 to 30% too narrow, by our tests."], "caution": "Some of these results are doubtful; see the notes after them.", "structure": {"cell": {"a": 4.739, "c": 9.46}, "sites": [["Sc", "4e", 0, 0, 0.3351], ["Te", "2a", 0, 0, 0], ["O", "4f", 0.2889, 0.2889, 0], ["O", "8j", 0.3117, 0.3117, 0.3463]], "relaxed_in": "r²SCAN", "starting_structure": "a calculated one from the Alexandria database"}, "values": {"sites": {"Sc": {"Vzz_1e21_V_per_m2": 2.41, "asymmetry": 0.0, "Vzz_axis": "at right angles to c", "isotope": "45Sc", "quadrupole_coupling_size_MHz": 12.8, "highest_NQR_line_MHz": 2.75}, "Te": {"Vzz_1e21_V_per_m2": -2.86, "asymmetry": 0.88}, "O1": {"Vzz_1e21_V_per_m2": 11.5, "asymmetry": 0.34, "isotope": "17O", "quadrupole_coupling_size_MHz": 7.13, "highest_NQR_line_MHz": 2.09}, "O2": {"Vzz_1e21_V_per_m2": 11.1, "asymmetry": 0.29, "isotope": "17O", "quadrupole_coupling_size_MHz": 6.86, "highest_NQR_line_MHz": 2.02}}}, "ground_state": {"method": "r²SCAN", "program": "dft", "energy_above_hull_meV_per_atom": 11, "magnetic_order": "none"}, "notes_on_the_results": {"notes": ["Among the atoms of Sc, Vzz lies along 2 different directions.", "Where the asymmetry is near 1, Vzz's sign and axis say little.", "The remaining notes are on the crystal's structure and ground state.", "The crystal lies 11 meV per atom above another structure of this formula, one from the Materials Project in space group P321."]}, "run_times": {"this_property": ["r²SCAN single point with electric field gradients (18 atoms, 192 k-points): 10 s on 4 vCPUs (AMD EPYC)."]}}